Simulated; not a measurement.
{"formula": "Hf2Zr", "space_group": "Cmcm", "property": "relaxed structure and formation energy", "method": {"name": "r²SCAN", "program": "dft", "known_error": "On alloys and other crystals with few anions or none in our tests, it missed measured formation enthalpies by 0.05 eV per atom and volumes by 1.5% on average. Its competing phases and elements may have used any of our builds. Put on one zero, their energies agreed within 0.13 meV per atom in nine of ten, but about one magnetic run in fifty ended in another state."}, "notes": ["A learned potential took the relaxation's first steps, and DFT finished it. No distortion of lower symmetry was looked for, except any that an order of spins or orbitals brings, so the crystal may be unstable against one.", "The values with spin–orbit coupling rest on a further run, with no atom moved. All the others leave it out.", "The hull is built from a list of measured and predicted phases of these elements, in the same method. Most of those were relaxed by a learned potential and then loosely by DFT, which in a few left the potential's cell as it was.", "In our tests the cohesive energies of 22 transition metals missed by 0.4 eV per atom on average, and a compound carries its elements' errors in proportion.", "The states at the Fermi level are averaged over about 0.1 eV.", "A label such as Hf1 counts that element's sites, in the structure's order.", "The formation energy is relative to hcp Hf and ω-Zr (lower in r²SCAN than its usual form).", "Our list of phases has no other structure of this formula, so none was compared."], "structure": {"cell": {"a": 3.216, "b": 16.716, "c": 5.074}, "sites": [["Hf", "4c", 0, 0.1131, 0.25], ["Hf", "4c", 0, 0.7762, 0.25], ["Zr", "4c", 0, 0.4438, 0.25]], "relaxed_in": "r²SCAN", "before_relaxation": {"source": "a calculated one from the Alexandria database", "space_group": "Cmcm", "cell": {"a": 3.21, "b": 16.699, "c": 5.095}, "sites": [["Hf", "4c", 0, 0.1126, 0.25], ["Hf", "4c", 0, 0.7761, 0.25], ["Zr", "4c", 0, 0.4438, 0.25]]}}, "values": {"formation_energy_eV_per_atom": 0.004, "energy_above_hull_meV_per_atom": 19, "cohesive_energy_eV_per_atom": 6.13, "band_gap_eV": 0.0, "states_at_fermi_level_per_eV_per_atom": 0.64, "unenhanced_sommerfeld_coefficient_mJ_per_K2_per_mol_of_atoms": 1.5, "density_g_per_cm3": 10.91, "volume_Å3_per_atom": 22.73, "magnetic_order": "none", "formation_energy_with_spin_orbit_eV_per_atom": 0.002, "band_gap_with_spin_orbit_eV": 0.0, "states_at_fermi_level_with_spin_orbit_per_eV_per_atom": 0.65, "dimensions_of_bonding": 3, "is_polar": false, "nearest_neighbours_Å": {"Hf–Hf": 3.13, "Hf–Zr": 3.15}, "neighbours": {"Hf1": "6 Hf (2 at 3.14, 2 at 3.17 and 2 at 3.22 Å) and 6 Zr (4 at 3.15 and 2 at 3.25 Å) [anticuboctahedron]", "Hf2": "10 Hf at 3.13 to 3.22 Å and 2 Zr at 3.23 Å [anticuboctahedron]", "Zr": "8 Hf (4 at 3.15, 2 at 3.23 and 2 at 3.25 Å) and 4 Zr (2 at 3.16 and 2 at 3.22 Å) [anticuboctahedron]"}, "lowest_mixture_of_other_formulas": [{"formula": "HfZr2", "space_group": "P6/mmm", "share_of_atoms": 0.5, "formation_energy_eV_per_atom": -0.03, "structure_is_from": "OQMD"}, {"formula": "Hf", "share_of_atoms": 0.5}], "energy_above_that_mixture_meV_per_atom": 19}, "notes_on_the_results": {"notes": ["The relaxed crystal is itself among the listed phases, one from Alexandria.", "No lower state came from starting with parallel or opposed spins."]}, "run_times": {"relaxation_and_ground_state": ["The learned potential PET-MAD, first guess at the structure, which DFT may not use (6 atoms): 14 s on 4 vCPUs (AMD EPYC).", "r²SCAN single point, 8 runs: from 10 s (6 atoms, 288 k-points, light settings) to 36 s (12 atoms, 144 k-points, spin-polarised, light settings) on 4 vCPUs (AMD EPYC), summing to 2.7 min.", "r²SCAN single point, 3 runs (12 atoms, 144 k-points, spin-polarised, light settings): 13 to 18 s each on 16 vCPUs (AMD EPYC), summing to 48 s.", "r²SCAN relaxation (6 atoms, 288 k-points, 5 steps): 21 s on 4 vCPUs (AMD EPYC).", "r²SCAN relaxation (6 atoms, 630 k-points, 5 steps): 12 s on 16 vCPUs (AMD EPYC).", "r²SCAN single point with band energies (6 atoms, 336 k-points, bands at 281 k-points): 8 s on 16 vCPUs (AMD EPYC).", "r²SCAN single point with density of states (6 atoms, 162 k-points, 1,296-point k-mesh for the density of states): 15 s on 4 vCPUs (AMD EPYC).", "r²SCAN+SOC single point with density of states (6 atoms, 162 k-points, 1,296-point k-mesh for the density of states): 28 s on 16 vCPUs (AMD EPYC).", "Together these used 40 vCPU-minutes."]}}